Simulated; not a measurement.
{"formula": "Ba3Ga2Sn4", "space_group": "C2/m", "property": "Mössbauer parameters", "of": {"nucleus": "119Sn"}, "method": {"name": "r²SCAN", "program": "dft", "known_error": "In our tests its isomer shifts missed 27 measured ones by 0.12 mm/s on average, and its splittings were typically a quarter off, and too large for tin(II)."}, "notes": ["The parameters are for atoms at rest. Velocities are for the γ ray of 23.87 keV. The splitting has the sign of eQVzz, for the excited level's tabulated quadrupole moment Q of −132 mb (Stone, IAEA, INDC(NDS)-0833, 2021). A site's number counts its element's sites in the structure's order.", "The isomer shift is against CaSnO₃ or SnO₂, from the density at the nucleus by a straight line that is fitted to the measured shifts of 27 sites. How well it ranks similar crystals hasn't been tested.", "Spin–orbit coupling is left out, which can move the gradients at and beside Sn. In our tests it moved some heavy elements' by next to nothing, and Bi's in Bi₂Se₃ by over half."], "values": {"sites": {"Sn1": {"isomer_shift_mm_per_s": 2.01, "quadrupole_splitting_mm_per_s": -0.74, "Vzz_1e21_V_per_m2": 8.51, "asymmetry": 0.53, "Vzz_axis": "towards a neighbouring Sn"}, "Sn2": {"isomer_shift_mm_per_s": 2.06, "quadrupole_splitting_mm_per_s": 0.76, "Vzz_1e21_V_per_m2": -8.38, "asymmetry": 0.78, "Vzz_axis": "at 54° to its shortest bond (to Ga)"}}, "mean_isomer_shift_mm_per_s": 2.04}, "structure": {"cell": {"a": 13.416, "b": 4.627, "c": 9.648, "beta": 92.91}, "sites": [["Ba", "2a", 0, 0, 0], ["Ba", "4i", 0.339, 0, 0.3378], ["Ga", "4i", 0.4233, 0, 0.7551], ["Sn", "4i", 0.0775, 0, 0.3982], ["Sn", "4i", 0.2584, 0, 0.9109]], "relaxed_in": "r²SCAN", "starting_structure": "a calculated one from the Alexandria database"}, "ground_state": {"method": "r²SCAN", "program": "dft", "energy_above_hull_meV_per_atom": 14, "magnetic_order": "none"}, "notes_on_the_results": {"notes": ["By Löwdin's projections, Sn1's valence shell holds 1.31 s and 2.76 p electrons, of which the p orbital along the axis of Vzz holds 0.84 electrons, and the two across it 0.96 each on average; Sn2's valence shell holds 1.34 s and 2.75 p electrons, of which the p orbital along the axis of Vzz holds 1.02 electrons, and the two across it 0.87 each on average. These counts move charge from anions to cations, so they compare only between sites with like neighbours, and to about 0.03 electron. In our tests an imbalance of under 0.2 electron followed the gradient poorly. In a few test crystals an s electron was worth about +3.6 mm/s of shift, and a p electron −0.4."]}, "run_times": {"this_property": ["r²SCAN single point with electric field gradients, 2 runs (9 atoms): 22 s (750 k-points) and 42 s (1,296 k-points) on 16 vCPUs (AMD EPYC).", "r²SCAN single point (9 atoms, 324 k-points): 18 s on 16 vCPUs (AMD EPYC).", "Together these used 22 vCPU-minutes."]}}